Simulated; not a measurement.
{"formula": "Sc4C2BiAs", "space_group": "P-6m2", "property": "orbital make-up of the electronic states", "method": {"name": "r²SCAN, with Löwdin's projections of the states", "program": "our DFT code", "known_error": "In our tests on 61 crystals, our DFT code and VASP agreed within 0.05 eV on a centre and 1 point on a share nine times in ten, but another choice of orbitals often changes a share by 10 to 60% of itself, and typically moves a centre by 0.1 eV, or by 0.3 for an early metal's d and 0.7 for a metal's p."}, "notes": ["Our DFT code projects the states on free atoms' orbitals, made orthogonal by Löwdin's method, and our own script averages over energy, so counts and shares are approximate.", "A shell's centre is the mean energy of the middle 80% of its filled states, over all its element's atoms, and its marks are the means around their 10% and 90% points. Its count includes its share of the bonds, so a formally empty shell has one too.", "Energies are from the Fermi level, and states are counted down to −17 eV. A shell may have gaps between its marks, so its centre is a mean and needn't be a level. Weight in a distant band can pull a mark far out, and the centre too.", "Densities of states are of both spins, and are converged to about 5%, except beside narrow peaks and in dips. Those at the Fermi level are averaged over about 0.1 eV, so beside a steep edge they take in its tail.", "The rest of the states lies in shells that aren't named, such as most elements' outer s, or in no orbital, as between the atoms. Most metals' empty p shells aren't projected on, so their neighbours' counts and shares take in part of that weight.", "The d shell of Sc is wide enough to take in part of the neighbours' states, so its weight in the filled states and at the Fermi level can be too high.", "These states are calculated without spin–orbit coupling, which would split Bi 6p."], "values": {"filled_shells": {"Sc 3d": {"electrons_per_atom": 1.7, "centre_eV": null, "lower_mark_eV": null, "upper_mark_eV": -1.1}, "C 2p": {"electrons_per_atom": 3.5, "centre_eV": -2.1, "lower_mark_eV": -3.5, "upper_mark_eV": -1.5}, "Bi 6s": {"electrons_per_atom": 1.8, "centre_eV": -11.31, "lower_mark_eV": -12.9, "upper_mark_eV": -7.6}, "Bi 6p": {"electrons_per_atom": 3.6, "centre_eV": -3.07, "lower_mark_eV": null, "upper_mark_eV": -1.0}, "As 4s": {"electrons_per_atom": 1.6, "centre_eV": -10.63, "lower_mark_eV": -11.7, "upper_mark_eV": -8.6}, "As 4p": {"electrons_per_atom": 3.9, "centre_eV": -2.58, "lower_mark_eV": -4.3, "upper_mark_eV": -0.7}}, "states_at_the_fermi_level_per_eV_per_atom": 0.26, "mean_states_per_eV_per_atom_in_ranges_from_the_fermi_level": {"−1.5 to 0 eV": 0.29, "−0.3 to 0 eV": 0.22, "0 to 0.3 eV": 0.3, "0 to 1.5 eV": 0.43}, "shares_at_the_fermi_level_percent": {"Sc 3d": 47, "As 4p": 27, "Bi 6p": 18, "C 2p": 3, "Bi 6s": 1, "the rest": 3}, "states_at_the_fermi_level_per_eV_per_atom_of_its_element": {"Sc 3d": 0.24, "C 2p": 0.032, "Bi 6s": 0.016, "Bi 6p": 0.38, "As 4s": 0.004, "As 4p": 0.55}}, "structure": {"cell": {"a": 3.447, "c": 13.735}, "sites": [["Sc", "2g", 0, 0, 0.3607], ["Sc", "2h", "1/3", "2/3", 0.185], ["C", "2i", "2/3", "1/3", 0.2655], ["Bi", "1a", 0, 0, 0], ["As", "1d", "1/3", "2/3", 0.5]], "relaxed_in": "r²SCAN", "starting_structure": "a calculated one from the Open Quantum Materials Database"}, "ground_state": {"method": "r²SCAN", "program": "our DFT code", "energy_above_hull_meV_per_atom": 47, "magnetic_order": "none"}, "notes_on_the_results": {"notes": ["Part of Sc 3d lies far down, among the s bands, which pull its lower mark down to −7.9 eV, and can pull its centre too, which comes out at −2.52 eV, so neither is given as a value.", "Part of Bi 6p lies far down, among the s bands, which pull its lower mark down to −5.7 eV, so that isn't given as a value.", "Within 1.5 eV of the Fermi level the density of states, per eV and atom and averaged over about 0.1 eV, is highest (1.25) at the lower end of that range. Within 1.5 eV of the Fermi level it is lowest (0.18) at −0.80 eV."]}, "run_times": {"this_property": ["Our DFT code, r²SCAN single point with density of states (8 atoms, 432 k-points, 2,420-point k-mesh for the density of states): 47 s on 4 vCPUs (AMD EPYC)."]}}